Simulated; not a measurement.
{"formula": "Ca2MgCl6", "space_group": "C2/m", "property": "Bader charges", "method": {"name": "r²SCAN+rVV10, with Bader's analysis of the density", "program": "our DFT code", "known_error": "In our tests on over 100 crystals, our DFT code's and VASP's mean charges of an element differed by 0.01 e in the median, and by about 0.3 e at most, in perchlorates, where our DFT code's match a calculation with all the electrons."}, "notes": ["Sites are numbered by element in the order of the structure's list, and are given only where an element's atoms differ by 0.05 e or more.", "A Bader charge is not an oxidation state: in a salt it's usually smaller, and in an alloy it also counts how the atoms share the space.", "Our own script averages the atoms' charges, and gives any maximum of the density on a bond between two like atoms of a non-metal or metalloid to those atoms.", "The remaining notes are on the crystal's structure and ground state.", "The gap of a halide in r²SCAN+rVV10 is typically 25 to 35% too narrow, by our tests."], "caution": "The crystal's structure or ground state is in some doubt; see the notes after the results.", "structure": {"cell": {"a": 13.408, "b": 3.913, "c": 9.025, "beta": 100.46}, "sites": [["Ca", "4i", 0.331, 0, 0.6785], ["Mg", "2a", 0, 0, 0], ["Cl", "4i", 0.0259, 0, 0.2797], ["Cl", "4i", 0.3107, 0, 0.3704], ["Cl", "4i", 0.3731, 0, 0.9854]], "relaxed_in": "r²SCAN+rVV10", "starting_structure": "a calculated one from the Alexandria database"}, "values": {"mean_charges_e": {"Ca": 1.59, "Mg": 1.74, "Cl": -0.82}, "charges_of_unlike_sites_e": {"Cl1": -0.82, "Cl2": -0.79, "Cl3": -0.85}, "mean_basin_volumes_Å3": {"Ca": 13.0, "Mg": 5.7, "Cl": 33.3}}, "ground_state": {"method": "r²SCAN+rVV10", "program": "our DFT code", "energy_above_hull_meV_per_atom": 41, "magnetic_order": "none"}, "notes_on_the_results": {"notes": ["The remaining notes are on the crystal's structure and ground state.", "Started from a learned potential's guess instead, DFT relaxes the crystal into another form, with space group C2/m and 25.58 Å³ per atom, which is 4 meV per atom lower."]}, "run_times": {"this_property": ["Our DFT code, r²SCAN+rVV10 single point with Bader charges (9 atoms, 180 k-points): 27 s on 4 vCPUs (Intel Xeon)."]}}